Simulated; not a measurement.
{"material": "CaZrO₃/NaTa₀.₇₅Nb₀.₂₅O₃ on BaTiO₃(001)", "family": "junctions of perovskite oxides", "design": {"substrate": "BaTiO3", "face": "001", "first": "CaZrO3", "second": "NaTa0.75Nb0.25O3"}, "junction": "CaZrO₃/NaTa₀.₇₅Nb₀.₂₅O₃ on BaTiO₃(001)", "structure": "perovskite", "substrate": "BaTiO₃", "face": "(001)", "method": {"program": "dft", "version": "0.2.0 for most permittivities and relaxations of superlattices", "settings": "PAW at 520 eV. Each layer is relaxed in r²SCAN as a strained bulk crystal. Its band edges are those of a dielectric-dependent hybrid, which is PBE0 with its share of exact exchange set once to the inverse of the layer's electronic permittivity in r²SCAN. r²SCAN adds the shifts from a finer k-mesh and from spin–orbit coupling. The potentials at the atoms of an r²SCAN superlattice line up the two layers, whose middles are held while the interfaces relax, and the barriers are the mean of its two interfaces'."}, "check_against_measurements": {"summary": "The barrier for holes was compared with five measured junctions (Schafranek et al., 2011; Treske et al., 2015; Baniecki et al., 2017; Kim et al., 2019; Hoffmann et al., 2026), which are too few for a verdict. Two of the five are photoemission values that their authors think 0.3 and 0.4 eV too small, and two more junctions were left out since laboratories disagree. Its mean error was 0.58 eV in a value, more than the measured values' mean size of 0.34 eV, and 0.43 eV in a change between two junctions, which beats predicting no change (0.73 eV) only through one of the five. Two barriers calculated as 1.1 eV were measured as 0.16 and 0.30 eV, and one calculated as −0.54 eV as 0.15 eV. HSE06, which hadn't been chosen beforehand, did better on the same five, with 0.37 eV in a value and 0.16 eV in a change. The barrier for electrons did worse than predicting no change, with a mean error of 1.2 eV on six junctions, whose values were derived from valence offsets and gaps, or from tunnelling fits that their authors call underestimates (Kim et al., 2017 and 2019; Cho et al., 2021). Alloys and the gaps are unchecked.", "properties": {"barrier for holes": {"bar": "missed, with too few cases, an error in a change of 0.43 eV, against a bar of 0.35 and 0.73 for predicting no change, and an error in a value of 0.58 eV, against a bar of 0.17", "least_change_taken_as_resolved": "0.75 eV"}}, "failed": {"barrier for electrons": "an error in a change of 0.83 eV, against a bar of 0.13 and 0.27 for predicting no change"}}, "warnings": "An alloy is one small ordered cell, the interfaces are undoped, and the atoms don't vibrate. Whether a layer could be grown, or would relax its strain, separate or take another structure, is untested. Each bulk layer keeps a centre of inversion, so a ferroelectric is calculated unpolarised. The superlattice's free planes can polarise. In five junctions with a titanate, barring their moves in the plane changed the r²SCAN line-up by up to 0.05 eV. Relaxed in the DFT code's r²SCAN, eleven alloys' lattice constants lay from 0.1% below to 0.8% above the interpolated ones, so an alloy's strains can be out by that much. Two B cations in equal amounts are in rock-salt order, whose gap may be far from a random alloy's. The layers share an AO plane at one interface and a BO₂ plane at the other, and the barriers are the mean of the two. Those planes leave no charge even where the cations' valences differ, so any electron gas is left out.", "definitions": "The barrier for electrons is the second layer's conduction edge less the first's, and that for holes is the first's valence edge less the second's. Of the four methods, the last is the result, and the only one that the check against measurements speaks of. The substrate only sets the lattice in the plane. Strain is positive under tension, against a lattice that in an alloy is interpolated linearly between calculated ones.", "barriers_from_the_first_layer_into_the_second_eV": {"r²SCAN": {"electrons": -1.943, "holes": -0.144}, "HSE06": {"electrons": -2.024, "holes": -0.204}, "dielectric-dependent hybrid": {"electrons": -2.115, "holes": -0.395}, "that hybrid with spin–orbit coupling": {"electrons": -2.141, "holes": -0.377}}, "calculated_alignment": "straddling (type I)", "layers": [{"material": "CaZrO₃", "is_an_ordered_model_of_an_alloy": false, "strains_along_the_cell_vectors_in_the_plane_percent": [-0.39, -0.39], "principal_strains_in_the_plane_percent": [-0.39, -0.39], "strain_along_the_growth_percent": 0.22, "mean_bonds_A": {"Zr–O": 2.096}, "mean_B_O_B_angles_degrees": {"in the plane": 145.7, "across the plane": 144.6}, "electronic_permittivity_r2scan": 4.26, "share_of_exact_exchange": 0.235, "orbitals_of_the_edges_r2scan": {"valence": {"O 2p": 0.989, "Zr 4p": 0.011}, "conduction": {"O 2p": 0.032, "Zr 4d": 0.967}}, "gap_eV": {"r²SCAN": 4.516, "HSE06": 5.581, "dielectric-dependent hybrid": 6.189, "that hybrid with spin–orbit coupling": 6.174}, "structure_before_relaxing_A": {"symbols": ["O", "O", "O", "O", "O", "O", "O", "O", "O", "O", "O", "O", "Zr", "Zr", "Zr", "Zr", "Ca", "Ca", "Ca", "Ca"], "cell": [[5.649, 0.0, 0.0], [0.0, 5.649, 0.0], [0.0, 0.0, 8.038726]], "positions": [[1.271025, 1.553475, -0.200968], [4.095525, 1.271025, 0.200968], [1.553475, 4.377975, -0.200968], [4.377975, 4.095525, 0.200968], [0.28245, 0.0, 2.009681], [2.54205, 2.8245, 2.009681], [1.271025, 1.553475, 4.220331], [4.095525, 1.271025, 3.818395], [1.553475, 4.377975, 4.220331], [4.377975, 4.095525, 3.818395], [-0.28245, 0.0, 6.029044], [3.10695, 2.8245, 6.029044], [0.0, 0.0, 0.0], [2.8245, 2.8245, 0.0], [0.0, 0.0, 4.019363], [2.8245, 2.8245, 4.019363], [2.8245, 0.0, 2.009681], [0.0, 2.8245, 2.009681], [2.8245, 0.0, 6.029044], [0.0, 2.8245, 6.029044]]}, "structure_after_relaxing_A": {"symbols": ["O", "O", "O", "O", "O", "O", "O", "O", "O", "O", "O", "O", "Zr", "Zr", "Zr", "Zr", "Ca", "Ca", "Ca", "Ca"], "cell": [[5.649, 0.0, 0.0], [0.0, 5.649, 0.0], [0.0, 0.0, 8.03755]], "positions": [[1.118432, 1.704135, 7.582078], [3.942932, 1.120365, 0.455472], [1.706068, 4.528635, 7.582078], [4.530568, 3.944865, 0.455472], [0.599247, 0.227222, 2.009388], [2.225253, 3.051722, 2.009388], [1.118432, 1.704135, 4.474247], [3.942932, 1.120365, 3.563303], [1.706068, 4.528635, 4.474247], [4.530568, 3.944865, 3.563303], [5.049753, -0.227222, 6.028163], [3.423747, 2.597278, 6.028163], [0.0, 0.0, -0.0], [2.8245, 2.8245, -0.0], [0.0, 0.0, 4.018775], [2.8245, 2.8245, 4.018775], [2.886009, -0.26192, 2.009388], [-0.061509, 2.56258, 2.009388], [2.762991, 0.26192, 6.028163], [0.061509, 3.08642, 6.028163]]}}, {"material": "NaTa₀.₇₅Nb₀.₂₅O₃", "is_an_ordered_model_of_an_alloy": true, "strains_along_the_cell_vectors_in_the_plane_percent": [2.88, 2.88], "principal_strains_in_the_plane_percent": [2.88, 2.88], "strain_along_the_growth_percent": -0.5, "mean_bonds_A": {"Ta–O": 1.998, "Nb–O": 2.0}, "mean_B_O_B_angles_degrees": {"in the plane": 165.2, "across the plane": 157.9}, "electronic_permittivity_r2scan": 4.97, "share_of_exact_exchange": 0.201, "orbitals_of_the_edges_r2scan": {"valence": {"O 2p": 0.999}, "conduction": {"O 2p": 0.02, "Ta 5d": 0.405, "Nb 4d": 0.572}}, "gap_eV": {"r²SCAN": 2.428, "HSE06": 3.353, "dielectric-dependent hybrid": 3.678, "that hybrid with spin–orbit coupling": 3.656}, "structure_before_relaxing_A": {"symbols": ["O", "O", "O", "O", "O", "O", "O", "O", "O", "O", "O", "O", "Ta", "Ta", "Ta", "Nb", "Na", "Na", "Na", "Na"], "cell": [[5.649, 0.0, 0.0], [0.0, 5.649, 0.0], [0.0, 0.0, 7.633951]], "positions": [[1.271025, 1.553475, -0.19086], [4.095525, 1.271025, 0.19086], [1.553475, 4.377975, -0.19086], [4.377975, 4.095525, 0.19086], [0.282434, 0.0, 1.908488], [2.542066, 2.8245, 1.908488], [1.271025, 1.553475, 4.007835], [4.095525, 1.271025, 3.626116], [1.553475, 4.377975, 4.007835], [4.377975, 4.095525, 3.626116], [-0.282434, 0.0, 5.725463], [3.106934, 2.8245, 5.725463], [0.0, 0.0, 0.0], [2.8245, 2.8245, 0.0], [0.0, 0.0, 3.816976], [2.8245, 2.8245, 3.816976], [2.8245, 0.0, 1.908488], [0.0, 2.8245, 1.908488], [2.8245, 0.0, 5.725463], [0.0, 2.8245, 5.725463]]}, "structure_after_relaxing_A": {"symbols": ["O", "O", "O", "O", "O", "O", "O", "O", "O", "O", "O", "O", "Ta", "Ta", "Ta", "Nb", "Na", "Na", "Na", "Na"], "cell": [[5.649, 0.0, 0.0], [0.0, 5.649, 0.0], [-0.000949, -2e-05, 7.726322]], "positions": [[1.411912, 1.412246, 7.468105], [4.23688, 1.412998, 0.258258], [1.411171, 4.235983, 7.468064], [4.236139, 4.236734, 0.258217], [0.376885, -0.000476, 1.930808], [2.447831, 2.824395, 1.932128], [1.410053, 1.40996, 4.121913], [4.238396, 1.410338, 3.604293], [1.409655, 4.238642, 4.122029], [4.237998, 4.239021, 3.604409], [5.271166, 0.000456, 5.795514], [3.20022, 2.824585, 5.794194], [0.0, -0.0, -0.0], [2.8245, 2.8245, -0.0], [-0.000475, -1e-05, 3.863161], [2.824025, 2.82449, 3.863161], [2.862732, 0.000161, 1.934779], [-0.041852, 2.824795, 1.936377], [2.785319, -0.00018, 5.791543], [0.040903, 2.824186, 5.789945]]}}], "superlattice": {"thicknesses_A": {"CaZrO₃": 22.1, "NaTa₀.₇₅Nb₀.₂₅O₃": 25.1}, "atoms_held": [1, 3, 6, 8, 11, 14, 17, 20, 23, 26, 29, 31, 34, 36, 39, 42, 45, 48, 51, 53, 56, 59, 63, 66, 70, 73, 76, 79, 82, 85, 89, 92, 95, 98, 102, 105, 108, 111, 115, 118], "structure_before_relaxing_A": {"symbols": ["O", "O", "O", "O", "O", "O", "O", "O", "O", "O", "O", "O", "O", "O", "O", "O", "O", "O", "O", "O", "O", "O", "O", "O", "O", "O", "O", "O", "O", "O", "O", "O", "O", "Zr", "Zr", "Zr", "Zr", "Zr", "Zr", "Zr", "Zr", "Zr", "Zr", "Zr", "Ca", "Ca", "Ca", "Ca", "Ca", "Ca", "Ca", "Ca", "Ca", "Ca", "Ca", "O", "O", "O", "O", "O", "O", "O", "O", "O", "O", "O", "O", "O", "O", "O", "O", "O", "O", "O", "O", "O", "O", "O", "O", "O", "O", "O", "O", "O", "O", "O", "O", "O", "O", "O", "O", "O", "O", "O", "Ta", "Ta", "Ta", "Ta", "Ta", "Ta", "Ta", "Ta", "Ta", "Ta", "Nb", "Nb", "Nb", "Na", "Na", "Na", "Na", "Na", "Na", "Na", "Na", "Na", "Na", "Na", "Na", "Na"], "cell": [[5.649, 0.0, 0.0], [0.0, 5.649, 0.0], [-0.003084, -6.5e-05, 47.213809]], "positions": [[1.115348, 1.70407, 46.758337], [1.118432, 1.704135, 7.582078], [1.118432, 1.704135, 15.619628], [3.942932, 1.120365, 8.493022], [3.942932, 1.120365, 16.530572], [1.702984, 4.52857, 46.758337], [1.706068, 4.528635, 7.582078], [1.706068, 4.528635, 15.619628], [4.530568, 3.944865, 8.493022], [4.530568, 3.944865, 16.530572], [0.599247, 0.227222, 2.009388], [0.599247, 0.227222, 10.046938], [0.599247, 0.227222, 18.084488], [2.225253, 3.051722, 2.009388], [2.225253, 3.051722, 10.046938], [2.225253, 3.051722, 18.084488], [1.118432, 1.704135, 4.474247], [1.118432, 1.704135, 12.511797], [1.118432, 1.704135, 20.549347], [3.942932, 1.120365, 3.563303], [3.942932, 1.120365, 11.600853], [3.942932, 1.120365, 19.638403], [1.706068, 4.528635, 4.474247], [1.706068, 4.528635, 12.511797], [1.706068, 4.528635, 20.549347], [4.530568, 3.944865, 3.563303], [4.530568, 3.944865, 11.600853], [4.530568, 3.944865, 19.638403], [5.049753, 5.421778, 6.028163], [5.049753, 5.421778, 14.065713], [3.423747, 2.597278, 6.028163], [3.423747, 2.597278, 14.065713], [3.423747, 2.597278, 22.103263], [-0.0, -0.0, -0.0], [-0.0, -0.0, 8.03755], [-0.0, -0.0, 16.0751], [2.8245, 2.8245, 8.03755], [2.8245, 2.8245, 16.0751], [-0.0, -0.0, 4.018775], [-0.0, -0.0, 12.056325], [-0.0, -0.0, 20.093875], [2.8245, 2.8245, 4.018775], [2.8245, 2.8245, 12.056325], [2.8245, 2.8245, 20.093875], [2.886009, 5.38708, 2.009388], [2.886009, 5.38708, 10.046938], [2.886009, 5.38708, 18.084488], [5.587491, 2.56258, 2.009388], [5.587491, 2.56258, 10.046938], [5.587491, 2.56258, 18.084488], [2.762991, 0.26192, 6.028163], [2.762991, 0.26192, 14.065713], [0.061509, 3.08642, 6.028163], [0.061509, 3.08642, 14.065713], [0.061509, 3.08642, 22.103263], [1.412624, 1.412261, 23.776626], [1.411675, 1.412241, 31.502948], [1.410726, 1.412221, 39.22927], [4.236643, 1.412993, 24.293101], [4.235694, 1.412973, 32.019423], [4.234745, 1.412953, 39.745745], [4.23688, 1.412998, 0.258258], [1.411883, 4.235998, 23.776585], [1.410934, 4.235978, 31.502907], [1.409985, 4.235958, 39.229229], [4.235902, 4.236729, 24.29306], [4.234953, 4.236709, 32.019382], [4.234004, 4.236689, 39.745704], [4.236139, 4.236734, 0.258217], [0.376648, 5.648519, 25.965651], [0.375699, 5.648499, 33.691973], [0.37475, 5.648479, 41.418295], [2.447594, 2.82439, 25.966971], [2.446645, 2.82437, 33.693293], [2.445696, 2.82435, 41.419615], [1.409816, 1.409955, 28.156756], [1.408867, 1.409935, 35.883078], [1.407918, 1.409915, 43.6094], [4.238159, 1.410333, 27.639136], [4.23721, 1.410313, 35.365458], [4.236261, 1.410293, 43.09178], [1.409418, 4.238637, 28.156872], [1.408469, 4.238617, 35.883194], [1.40752, 4.238597, 43.609516], [4.237761, 4.239016, 27.639252], [4.236812, 4.238996, 35.365574], [4.235863, 4.238976, 43.091896], [5.271878, 0.000471, 22.104035], [5.270929, 0.000451, 29.830357], [5.26998, 0.000431, 37.556679], [5.269031, 0.000411, 45.283001], [3.199983, 2.82458, 29.829037], [3.199034, 2.82456, 37.555359], [3.198085, 2.82454, 45.281681], [-0.000237, -5e-06, 24.034843], [-0.001186, -2.5e-05, 31.761165], [-0.002135, -4.5e-05, 39.487487], [2.824263, 2.824495, 24.034843], [2.823314, 2.824475, 31.761165], [2.822365, 2.824455, 39.487487], [2.8245, 2.8245, 0.0], [-0.000712, -1.5e-05, 27.898004], [-0.001661, -3.5e-05, 35.624326], [-0.00261, -5.5e-05, 43.350648], [2.823788, 2.824485, 27.898004], [2.822839, 2.824465, 35.624326], [2.82189, 2.824445, 43.350648], [2.862495, 0.000156, 25.969622], [2.861546, 0.000136, 33.695944], [2.860597, 0.000116, 41.422266], [5.606911, 2.82479, 25.97122], [5.605962, 2.82477, 33.697542], [5.605013, 2.82475, 41.423864], [2.786031, 5.648835, 22.100064], [2.785082, 5.648815, 29.826386], [2.784133, 5.648795, 37.552708], [2.783184, 5.648775, 45.27903], [0.040666, 2.824181, 29.824788], [0.039717, 2.824161, 37.55111], [0.038768, 2.824141, 45.277432]]}, "structure_after_relaxing_A": {"symbols": ["O", "O", "O", "O", "O", "O", "O", "O", "O", "O", "O", "O", "O", "O", "O", "O", "O", "O", "O", "O", "O", "O", "O", "O", "O", "O", "O", "O", "O", "O", "O", "O", "O", "Zr", "Zr", "Zr", "Zr", "Zr", "Zr", "Zr", "Zr", "Zr", "Zr", "Zr", "Ca", "Ca", "Ca", "Ca", "Ca", "Ca", "Ca", "Ca", "Ca", "Ca", "Ca", "O", "O", "O", "O", "O", "O", "O", "O", "O", "O", "O", "O", "O", "O", "O", "O", "O", "O", "O", "O", "O", "O", "O", "O", "O", "O", "O", "O", "O", "O", "O", "O", "O", "O", "O", "O", "O", "O", "O", "Ta", "Ta", "Ta", "Ta", "Ta", "Ta", "Ta", "Ta", "Ta", "Ta", "Nb", "Nb", "Nb", "Na", "Na", "Na", "Na", "Na", "Na", "Na", "Na", "Na", "Na", "Na", "Na", "Na"], "cell": [[5.649, 0.0, 0.0], [0.0, 5.649, 0.0], [-0.003084, -6.5e-05, 47.213809]], "positions": [[1.163433, 1.80528, 46.976752], [1.118432, 1.704135, 7.582078], [1.126019, 1.691004, 15.608924], [3.942932, 1.120365, 8.493022], [3.939241, 1.118895, 16.533704], [1.769326, 4.560905, 46.997548], [1.706068, 4.528635, 7.582078], [1.691753, 4.515657, 15.610339], [4.530568, 3.944865, 8.493022], [4.519106, 3.952016, 16.559857], [0.558124, 0.237245, 2.017752], [0.599247, 0.227222, 10.046938], [0.601111, 0.222938, 18.095537], [2.283429, 3.026936, 1.968046], [2.225253, 3.051722, 10.046938], [2.219464, 3.048569, 18.092401], [1.125012, 1.700741, 4.46968], [1.118432, 1.704135, 12.511797], [1.009601, 1.795475, 20.494794], [3.917442, 1.104811, 3.562011], [3.942932, 1.120365, 11.600853], [3.959421, 1.174166, 19.618367], [1.697497, 4.520166, 4.451749], [1.706068, 4.528635, 12.511797], [1.668467, 4.525031, 20.523409], [4.546804, 3.927925, 3.565582], [4.530568, 3.944865, 11.600853], [4.48117, 3.98646, 19.726093], [5.043808, 5.423037, 6.026926], [5.049753, 5.421778, 14.065713], [3.42591, 2.599678, 6.019584], [3.423747, 2.597278, 14.065713], [3.317467, 2.642026, 22.174136], [0.023772, -0.016317, 0.014123], [0.0, 0.0, 8.03755], [-0.002347, 0.003798, 16.080377], [2.8245, 2.8245, 8.03755], [2.81964, 2.824234, 16.080279], [-0.017488, 0.010765, 4.021938], [0.0, 0.0, 12.056325], [0.026039, 0.015552, 20.088207], [2.83815, 2.830973, 4.024349], [2.8245, 2.8245, 12.056325], [2.769738, 2.80539, 20.090174], [2.862732, 5.423057, 1.944942], [2.886009, 5.38708, 10.046938], [2.900906, 5.385558, 18.121138], [5.581302, 2.590222, 1.951073], [5.587491, 2.56258, 10.046938], [5.554996, 2.578193, 18.154846], [2.752526, 0.262533, 6.015185], [2.762991, 0.26192, 14.065713], [0.068573, 3.089616, 6.019264], [0.061509, 3.08642, 14.065713], [0.025295, 3.105979, 22.095164], [1.226888, 1.517859, 23.73038], [1.411675, 1.412241, 31.502948], [1.341479, 1.495766, 39.213189], [4.103758, 1.236768, 24.363751], [4.235694, 1.412973, 32.019423], [4.142815, 1.338669, 39.743198], [3.983798, 1.324763, 0.44704], [1.516752, 4.273587, 23.736208], [1.410934, 4.235978, 31.502907], [1.477032, 4.315182, 39.225896], [4.356512, 4.04513, 24.320378], [4.234953, 4.236709, 32.019382], [4.31874, 4.165113, 39.752025], [4.405086, 4.059573, 0.462621], [0.390674, 5.535645, 25.975604], [0.375699, 5.648499, 33.691973], [0.398066, 5.731999, 41.401607], [2.437702, 2.724736, 25.979942], [2.446645, 2.82437, 33.693293], [2.451729, 2.881428, 41.417589], [1.533488, 1.261106, 28.157989], [1.408867, 1.409935, 35.883078], [1.310185, 1.524426, 43.612077], [4.392351, 1.526539, 27.633781], [4.23721, 1.410313, 35.365458], [4.120815, 1.28006, 43.065985], [1.293002, 4.092819, 28.160605], [1.408469, 4.238617, 35.883194], [1.532579, 4.341228, 43.601369], [4.092198, 4.353866, 27.638149], [4.236812, 4.238996, 35.365574], [4.368861, 4.101755, 43.053048], [5.184278, -0.181514, 22.184178], [5.274556, -0.025596, 29.825622], [5.26998, 0.000431, 37.556679], [5.244576, -0.046283, 45.226995], [3.198401, 2.799862, 29.825512], [3.199034, 2.82456, 37.555359], [3.218304, 2.778015, 45.298051], [-0.047888, 0.118456, 24.046933], [-0.001186, -2.5e-05, 31.761165], [-0.009522, -0.120734, 39.493772], [2.849044, 2.918365, 24.036282], [2.823314, 2.824475, 31.761165], [2.799155, 2.705767, 39.48364], [2.769101, 2.838902, 0.009482], [0.018574, 0.154403, 27.896329], [-0.001661, -3.5e-05, 35.624326], [-0.162065, -0.036427, 43.31066], [2.807099, 2.9886, 27.895267], [2.822839, 2.824465, 35.624326], [2.6641, 2.823583, 43.371788], [2.813509, 0.229454, 26.098618], [2.861546, 0.000136, 33.695944], [2.792202, -0.154592, 41.390209], [5.654952, 3.037967, 26.068959], [5.605962, 2.82477, 33.697542], [5.530372, 2.643548, 41.396501], [2.786201, 5.822682, 22.124977], [2.817589, 5.74279, 29.874618], [2.784133, 5.648795, 37.552708], [2.770259, 5.752572, 45.190216], [0.008378, 2.898747, 29.87418], [0.039717, 2.824161, 37.55111], [-0.080639, 2.849778, 45.161329]]}}, "run_times": ["r²SCAN relaxation of a strained layer in the DFT code, 4 runs (20 atoms): 25 to 100 s each on 16 vCPUs (AMD EPYC, Intel Xeon).", "r²SCAN bands and permittivity of a strained layer in the DFT code, 2 runs (20 atoms): 106 to 179 s each on 16 vCPUs (Intel Xeon).", "r²SCAN, HSE06, dielectric-dependent hybrid and spin–orbit levels of a strained layer in the DFT code, 2 runs (20 atoms): 128 to 233 s each on 16 vCPUs (AMD EPYC, Intel Xeon).", "r²SCAN relaxation of the superlattice (120 atoms): 205 s on 16 vCPUs (AMD EPYC)."]}